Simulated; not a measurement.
{"formula": "NbVPt2", "space_group": "P4/mmm", "property": "orbital make-up of the electronic states", "method": {"name": "r²SCAN, with Löwdin's projections of the states", "program": "our DFT code", "known_error": "In our tests on 61 crystals, our DFT code and VASP agreed within 0.05 eV on a centre and 1 point on a share nine times in ten, but another choice of orbitals often changes a share by 10 to 60% of itself, and typically moves a centre by 0.1 eV, or by 0.3 for an early metal's d and 0.7 for a metal's p."}, "notes": ["Our DFT code projects the states on free atoms' orbitals, made orthogonal by Löwdin's method, and our own script averages over energy, so counts and shares are approximate.", "A shell's centre is the mean energy of the middle 80% of its filled states, over all its element's atoms, and its marks are the means around their 10% and 90% points. Its count includes its share of the bonds, so a formally empty shell has one too.", "Energies are from the Fermi level, and states are counted down to −12 eV, or −17 for Nb 4d and V 3d. A shell may have gaps between its marks, so its centre is a mean and needn't be a level. Weight in a distant band can pull a mark far out, and the centre too.", "Densities of states are of both spins, and are converged to about 5%, except beside narrow peaks and in dips. Those at the Fermi level are averaged over about 0.1 eV, so beside a steep edge they take in its tail.", "The rest of the states lies in shells that aren't named, such as most elements' outer s, or in no orbital, as between the atoms. Most metals' empty p shells aren't projected on, so their neighbours' counts and shares take in part of that weight.", "These states are calculated without spin–orbit coupling, which would split Pt 5d."], "values": {"filled_shells": {"Nb 4d": {"electrons_per_atom": 4.3, "centre_eV": -2.81, "lower_mark_eV": -6.1, "upper_mark_eV": -0.5}, "V 3d": {"electrons_per_atom": 3.9, "centre_eV": -1.69, "lower_mark_eV": -5.2, "upper_mark_eV": -0.3}, "Pt 5d": {"electrons_per_atom": 8.8, "centre_eV": -4.38, "lower_mark_eV": -6.2, "upper_mark_eV": -2.2}}, "states_at_the_fermi_level_per_eV_per_atom": 0.54, "mean_states_per_eV_per_atom_in_ranges_from_the_fermi_level": {"−1.5 to 0 eV": 0.89, "−0.3 to 0 eV": 0.63, "0 to 0.3 eV": 0.61, "0 to 1.5 eV": 0.87}, "shares_at_the_fermi_level_percent": {"V 3d": 49, "Nb 4d": 26, "Pt 5d": 17, "the rest": 8}, "states_at_the_fermi_level_per_eV_per_atom_of_its_element": {"Nb 4d": 0.57, "V 3d": 1.05, "Pt 5d": 0.18}}, "structure": {"cell": {"a": 3.872, "c": 4.029}, "sites": [["Nb", "1a", 0, 0, 0], ["V", "1c", 0.5, 0.5, 0], ["Pt", "2e", 0, 0.5, 0.5]], "relaxed_in": "r²SCAN", "starting_structure": "a calculated one from the Alexandria database"}, "ground_state": {"method": "r²SCAN", "program": "our DFT code", "energy_above_hull_meV_per_atom": 42, "magnetic_order": "none"}, "notes_on_the_results": {"notes": ["Within 1.5 eV of the Fermi level the density of states, per eV and atom and averaged over about 0.1 eV, is highest (1.12) at −1.35 eV. Within 1.5 eV of the Fermi level it is lowest (0.54) at the Fermi level."]}, "run_times": {"this_property": ["Our DFT code, r²SCAN single point with density of states (4 atoms, 9×9×9 k-mesh, 4,624-point k-mesh for the density of states): 16 s on 4 vCPUs (AMD EPYC)."]}}